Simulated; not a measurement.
{"formula": "Lu4NiGa12", "space_group": "Im-3m", "property": "orbital make-up of the electronic states", "method": {"name": "r²SCAN, with Löwdin's projections of the states", "program": "our DFT code", "known_error": "In our tests on 61 crystals, our DFT code and VASP agreed within 0.05 eV on a centre and 1 point on a share nine times in ten, but another choice of orbitals often changes a share by 10 to 60% of itself, and typically moves a centre by 0.1 eV, or by 0.3 for an early metal's d and 0.7 for a metal's p."}, "notes": ["Our DFT code projects the states on free atoms' orbitals, made orthogonal by Löwdin's method, and our own script averages over energy, so counts and shares are approximate.", "A shell's centre is the mean energy of the middle 80% of its filled states, over all its element's atoms, and its marks are the means around their 10% and 90% points. Its count includes its share of the bonds, so a formally empty shell has one too.", "Energies are from the Fermi level, and states are counted down to −12 eV, or −17 for Lu 5d, Ga 4s and Ga 4p. A shell may have gaps between its marks, so its centre is a mean and needn't be a level. Weight in a distant band can pull a mark far out, and the centre too.", "Densities of states are of both spins, and are converged to about 5%, except beside narrow peaks and in dips. Those at the Fermi level are averaged over about 0.1 eV, so beside a steep edge they take in its tail.", "The rest of the states lies in shells that aren't named, such as most elements' outer s, or in no orbital, as between the atoms. Most metals' empty p shells aren't projected on, so their neighbours' counts and shares take in part of that weight.", "The d shell of Lu is wide enough to take in part of the neighbours' states, so its weight in the filled states and at the Fermi level can be too high.", "r²SCAN puts Lu's filled 4f levels too high, so their centre is too shallow.", "These states are calculated without spin–orbit coupling, which would split Lu 4f."], "values": {"filled_shells": {"Lu 5d": {"electrons_per_atom": 2.5, "centre_eV": -3.17, "lower_mark_eV": -7.7, "upper_mark_eV": -0.8}, "Lu 4f": {"electrons_per_atom": 14.0, "centre_eV": -5.2, "lower_mark_eV": -5.2, "upper_mark_eV": -5.1}, "Ni 3d": {"electrons_per_atom": 8.9, "centre_eV": -2.53, "lower_mark_eV": -3.7, "upper_mark_eV": -1.4}, "Ga 4s": {"electrons_per_atom": 1.0, "centre_eV": -6.67, "lower_mark_eV": -10.3, "upper_mark_eV": -2.4}, "Ga 4p": {"electrons_per_atom": 2.0, "centre_eV": -3.84, "lower_mark_eV": -8.7, "upper_mark_eV": -1.0}}, "states_at_the_fermi_level_per_eV_per_atom": 0.16, "mean_states_per_eV_per_atom_in_ranges_from_the_fermi_level": {"−1.5 to 0 eV": 0.34, "−0.3 to 0 eV": 0.17, "0 to 0.3 eV": 0.28, "0 to 1.5 eV": 0.35}, "shares_at_the_fermi_level_percent": {"Ga 4p": 41, "Lu 5d": 28, "Ga 4s": 21, "Ni 3d": 6, "the rest": 4}, "states_at_the_fermi_level_per_eV_per_atom_of_its_element": {"Lu 5d": 0.19, "Lu 4f": 0.002, "Ni 3d": 0.16, "Ga 4s": 0.049, "Ga 4p": 0.095}}, "structure": {"cell": {"a": 8.391}, "sites": [["Lu", "8c", 0.25, 0.25, 0.25], ["Ni", "2a", 0, 0, 0], ["Ga", "12d", 0.25, 0, 0.5], ["Ga", "12e", 0.2872, 0, 0]], "relaxed_in": "r²SCAN", "starting_structure": "a calculated one from the Materials Project"}, "ground_state": {"method": "r²SCAN", "program": "our DFT code", "energy_above_hull_meV_per_atom": 0, "magnetic_order": "none"}, "notes_on_the_results": {"notes": ["Within 1.5 eV of the Fermi level the density of states, per eV and atom and averaged over about 0.1 eV, is highest (0.55) at −1.25 eV. Within 1.5 eV of the Fermi level it is lowest (0.12) at −0.05 eV."]}, "run_times": {"this_property": ["Our DFT code, r²SCAN single point with density of states (17 atoms, 6×6×6 k-mesh, 11×11×11 k-mesh for the density of states): 25 s on 16 vCPUs (AMD EPYC)."]}}